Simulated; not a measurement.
{"material": "Pb(111) on Ti-ended CaTiO₃(010) (orthorhombic perovskite structure)", "family": "metal films on oxides and halides", "design": {"metal": "Pb(111)", "substrate": "CaTiO3(010):Ti"}, "interface": "Pb(111) on Ti-ended CaTiO₃(010) (orthorhombic perovskite structure)", "metal_structure": "fcc", "model": "A clean film on a clean face, at 0 K. It is strained to a common cell with at least six of its atoms to a layer, and never to a smaller one or a multiple of that, even where the two lattices match, so it usually meets the face at many different sites. The work of adhesion is the work to part them, or twice the metal's surface energy if that is less. The contact angle follows from it by the Young–Dupré equation.", "method": "r²SCAN+rVV10 with PAW at 450 eV, in the DFT code. The learned potential PET-MAD searched for the face's reconstruction and the film's placing, and DFT relaxed the lowest that it found, with the ceramic's lower half held and the film's outer layers rigid. There is no dipole correction. Each material's crystal and surface energy, and an insulator's band edges, were calculated once beforehand, and aren't among this design's timed runs.", "check_against_measurements": {"summary": "The work of adhesion was compared with published wetting, mostly read at second hand (Harding 1970, Ogino 1973, Li 1992, Gladkikh 2015, and others). Nearly all is of liquid drops, whose works were divided by 0.78, the median ratio of the liquids' measured tensions to the calculated surface energies. On 46 pairs, changes were 0.73 J/m² off, against 0.84 for predicting none, but changes of substrate alone were no better than predicting none, and Fe, Co and Ni on silica came out about 1 J/m² too low. So the least change is supported only for a change of metal. A single contact angle, fitted to all pairs, does better, at 0.60. Pairs that reacted in the laboratory were left out, though some are allowed here, such as Ti on MgO. The angle was not scored, and the height and the barrier are unchecked. Three pairs that were found later, on Y₂O₃ and BaTiO₃, were missed by 0.4 to 0.6 J/m², and leave those figures nearly as they are. Only 16 of the listed crystals were compared, so the rest are unchecked, as are films of Sb, Bi and compounds.", "properties": {"work of adhesion": {"bar": "missed, with an error in a change of 0.73 J/m² where at most 0.45 was allowed, and 73% of signs right where 80% were needed", "least_change_taken_as_resolved": "0.8 J/m²"}}, "failed": {"a work of adhesion's change between two substrates": "an error in a change of 0.68 J/m², against a bar of 0.45 and 0.60 for predicting no change"}}, "known_limit": "The work to part is the strained film's, while the metal's surface energy is the unstrained one. The contact angle, the cap on the work of adhesion and any interface energy therefore mix the two, and may be biased where the strain changes the film's area by over 5%, as it does in this cell. The size of that bias wasn't calculated.", "warnings": ["This face's ending names its highest atoms, or an ionic crystal's highest cation, which needn't make up its whole outer plane.", "A barrier below about 1 eV may be no barrier at all, since r²SCAN's Fermi level stops near its own conduction edge, which lies up to 0.8 eV below HSE06's.", "There is no Hubbard U, and no spin unless the metal is a magnet, so electrons that pass to the oxide's cations are poorly described."], "work_of_adhesion_J_per_m2": 0.55, "work_to_part_J_per_m2": 0.55, "work_to_part_before_sides_relax_J_per_m2": 0.62, "work_to_part_by_PET_MAD_J_per_m2": 0.3, "given_back_as_sides_relax_J_per_m2": {"film": 0.02, "ceramic": 0.04}, "contact_angle_degrees": 79, "metal_surface_energy_J_per_m2": 0.47, "ceramic_surface_energy_mean_of_both_faces_J_per_m2": 1.47, "first_layer_above_highest_ceramic_atom_angstrom": 2.69, "first_layer_to_nearest_ceramic_atom": {"Pb–Ca": {"least_angstrom": 4.68, "mean_angstrom": 5.08, "film_atoms": 15, "film_atoms_near_the_least": 7, "near_means_within_angstrom": 0.35}, "Pb–O": {"least_angstrom": 2.5, "mean_angstrom": 3.17, "film_atoms": 15, "film_atoms_near_the_least": 3, "near_means_within_angstrom": 0.35}, "Pb–Ti": {"least_angstrom": 3.3, "mean_angstrom": 3.51, "film_atoms": 15, "film_atoms_near_the_least": 11, "near_means_within_angstrom": 0.35}}, "in_the_top_angstrom_of_a_cell_of_the_bare_face": "4 O and 2 Ti", "area_angstrom2": 145.4, "film_principal_strains": [-0.0317, -0.0581], "angle_as_laid_between_film_shortest_in_plane_bond_and_face_shortest_repeat_degrees": 18.7, "k_mesh": [2, 2, 1], "electron_barrier_with_HSE06_edges_eV": 0.38, "ceramic_HSE06_gap_on_its_mesh_eV": 3.94, "barrier_range_over_the_middle_atoms_eV": 0.15, "barrier_definition": "The bulk's HSE06 conduction edge, lined up on the electrostatic potential at the slab's middle atoms, less the slab's r²SCAN+rVV10 Fermi level. The range is the span of those atoms' line-ups. That span is between single sites of a thin, relaxed slab, and isn't the mean's error. In 173 test designs the innermost atoms alone moved the mean by at most about 0.25 eV.", "bulk_HSE06_and_r2SCAN_edges_seconds_on_16_CPUs": 83, "crystals": ["CaTiO₃ is indexed in Pnma, with a = 5.435 Å, b = 7.608 Å, c = 5.350 Å, as DFT relaxed it. It started from the Crystallography Open Database's entry 1567488, which PET-MAD relaxed first."], "structure_relaxed_by_PET_MAD": {"cell_angstrom": [[-10.701, 5.435, 0.0], [-5.35, -10.869, 0.0], [0.0, 0.0, 36.597]], "elements": ["Ca", "Ca", "Ca", "Ca", "Ca", "Ca", "Ca", "Ca", "Ca", "Ca", "O", "O", "O", "O", "O", "O", "O", "O", "O", "O", "O", "O", "O", "O", "O", "O", "O", "O", "O", "O", "Ti", "Ti", "Ti", "Ti", "Ti", "Ti", "Ti", "Ti", "Ti", "Ti", "O", "O", "O", "O", "O", "O", "O", "O", "O", "O", "Ca", "Ca", "Ca", "Ca", "Ca", "Ca", "Ca", "Ca", "Ca", "Ca", "O", "O", "O", "O", "O", "O", "O", "O", "O", "O", "O", "O", "O", "O", "O", "O", "O", "O", "O", "O", "Ti", "Ti", "Ti", "Ti", "Ti", "Ti", "Ti", "Ti", "Ti", "Ti", "O", "O", "O", "O", "O", "O", "O", "O", "O", "O", "Ca", "Ca", "Ca", "Ca", "Ca", "Ca", "Ca", "Ca", "Ca", "Ca", "O", "O", "O", "O", "O", "O", "O", "O", "O", "O", "O", "O", "O", "O", "O", "O", "O", "O", "O", "O", "Ti", "Ti", "Ti", "Ti", "Ti", "Ti", "Ti", "Ti", "Ti", "Ti", "O", "O", "O", "O", "O", "O", "O", "O", "O", "O", "Ca", "Ca", "Ca", "Ca", "Ca", "Ca", "Ca", "Ca", "Ca", "Ca", "O", "O", "O", "O", "O", "O", "O", "O", "O", "O", "O", "O", "O", "O", "O", "O", "O", "O", "O", "O", "Ti", "Ti", "Ti", "Ti", "Ti", "Ti", "Ti", "Ti", "Ti", "Ti", "O", "O", "O", "O", "O", "O", "O", "O", "O", "O", "Pb", "Pb", "Pb", "Pb", "Pb", "Pb", "Pb", "Pb", "Pb", "Pb", "Pb", "Pb", "Pb", "Pb", "Pb", "Pb", "Pb", "Pb", "Pb", "Pb", "Pb", "Pb", "Pb", "Pb", "Pb", "Pb", "Pb", "Pb", "Pb", "Pb", "Pb", "Pb", "Pb", "Pb", "Pb", "Pb", "Pb", "Pb", "Pb", "Pb", "Pb", "Pb", "Pb", "Pb", "Pb", "Pb", "Pb", "Pb", "Pb", "Pb", "Pb", "Pb", "Pb", "Pb", "Pb", "Pb", "Pb", "Pb", "Pb", "Pb"], "positions_angstrom": [[-7.94, -5.166, 5.69], [-7.94, 0.269, 5.69], [-2.589, -5.166, 5.69], [-2.589, 0.269, 5.69], [-13.29, -5.166, 5.69], [-10.785, -2.448, 5.691], [-10.785, 2.986, 5.691], [-5.434, -2.448, 5.691], [-10.785, -7.883, 5.691], [-5.434, -7.883, 5.691], [-7.679, -2.85, 5.5], [-7.679, 2.584, 5.5], [-2.329, -2.85, 5.5], [-7.679, -8.285, 5.5], [-13.03, -2.85, 5.5], [-5.696, -0.133, 5.5], [-11.046, -5.568, 5.5], [-0.345, -0.133, 5.5], [-5.696, -5.568, 5.5], [-11.046, -0.133, 5.5], [-9.102, -1.104, 7.121], [-9.102, 4.331, 7.121], [-3.752, -1.104, 7.121], [-9.102, -6.538, 7.121], [-3.752, -6.538, 7.121], [-9.622, -3.821, 7.121], [-9.622, 1.613, 7.121], [-4.272, -3.821, 7.121], [-4.272, 1.613, 7.121], [-14.973, -3.821, 7.121], [-8.026, -2.663, 7.351], [-8.026, 2.772, 7.351], [-2.675, -2.663, 7.351], [-8.026, -8.098, 7.351], [-13.376, -2.663, 7.351], [-10.699, -5.38, 7.351], [-10.699, 0.054, 7.351], [-5.349, -5.38, 7.351], [-5.349, 0.054, 7.351], [-5.349, -10.815, 7.351], [-6.944, -4.351, 7.67], [-6.944, 1.084, 7.67], [-12.295, 1.084, 7.67], [-6.944, -9.786, 7.67], [-12.295, -4.351, 7.67], [-6.43, -1.634, 7.67], [-11.78, -7.069, 7.67], [-1.079, -1.634, 7.67], [-6.43, -7.069, 7.67], [-11.78, -1.634, 7.67], [-7.991, -0.229, 9.345], [-13.341, -5.664, 9.345], [-2.64, -0.229, 9.345], [-7.991, -5.664, 9.345], [-13.341, -0.229, 9.345], [-5.385, -2.947, 9.345], [-5.385, 2.488, 9.345], [-10.735, 2.488, 9.345], [-5.385, -8.381, 9.345], [-10.735, -2.947, 9.345], [-8.423, -2.621, 9.313], [-8.423, 2.814, 9.313], [-3.073, -2.621, 9.313], [-8.423, -8.056, 9.313], [-13.774, -2.621, 9.313], [-10.303, -5.338, 9.313], [-10.303, 0.097, 9.313], [-4.952, -5.338, 9.313], [-4.952, 0.097, 9.313], [-15.653, -5.338, 9.313], [-6.469, -1.578, 10.911], [-11.819, -7.013, 10.911], [-1.118, -1.578, 10.911], [-6.469, -7.013, 10.911], [-11.819, -1.578, 10.911], [-6.907, -4.296, 10.911], [-6.907, 1.139, 10.911], [-12.258, 1.139, 10.911], [-6.907, -9.73, 10.911], [-12.258, -4.296, 10.911], [-10.696, -5.45, 11.201], [-10.696, -0.016, 11.201], [-5.346, -5.45, 11.201], [-5.346, -0.016, 11.201], [-10.696, 5.419, 11.201], [-8.031, -2.733, 11.201], [-8.031, 2.702, 11.201], [-2.68, -2.733, 11.201], [-8.031, -8.168, 11.201], [-13.381, -2.733, 11.201], [-9.584, -3.856, 11.523], [-9.584, 1.579, 11.523], [-4.233, -3.856, 11.523], [-4.233, 1.579, 11.523], [-14.934, -3.856, 11.523], [-9.143, -1.139, 11.523], [-9.143, 4.296, 11.523], [-3.793, -1.139, 11.523], [-9.143, -6.573, 11.523], [-3.793, -6.573, 11.523], [-8.088, -5.207, 13.127], [-8.084, 0.221, 13.131], [-2.73, -5.209, 13.13], [-2.735, 0.217, 13.129], [-13.437, -5.212, 13.129], [-10.643, -2.494, 13.129], [-10.643, 2.937, 13.131], [-5.289, -2.49, 13.13], [-10.648, -7.93, 13.128], [-5.29, -7.932, 13.126], [-7.599, -2.829, 13.158], [-7.604, 2.599, 13.159], [-2.251, -2.828, 13.16], [-7.596, -8.272, 13.155], [-12.953, -2.832, 13.158], [-5.774, -0.113, 13.162], [-11.127, -5.548, 13.157], [-0.423, -0.114, 13.161], [-5.78, -5.551, 13.155], [-11.124, -0.116, 13.161], [-9.154, -1.175, 14.733], [-9.151, 4.261, 14.728], [-3.801, -1.172, 14.741], [-9.15, -6.608, 14.728], [-3.808, -6.61, 14.724], [-9.569, -3.892, 14.73], [-9.572, 1.54, 14.737], [-4.221, -3.892, 14.725], [-4.218, 1.544, 14.719], [-14.922, -3.889, 14.736], [-8.006, -2.666, 14.998], [-8.011, 2.759, 15.001], [-2.657, -2.673, 15.005], [-8.009, -8.112, 14.986], [-13.359, -2.669, 14.994], [-10.726, -5.39, 14.998], [-10.725, 0.042, 15.006], [-5.374, -5.389, 14.987], [-5.374, 0.05, 15.007], [-5.372, -10.832, 15.001], [-6.886, -4.296, 15.39], [-6.893, 1.137, 15.4], [-12.243, 1.133, 15.392], [-6.886, -9.735, 15.397], [-12.244, -4.295, 15.393], [-6.482, -1.575, 15.396], [-11.833, -7.016, 15.39], [-1.124, -1.583, 15.397], [-6.488, -7.015, 15.39], [-11.838, -1.584, 15.393], [-7.936, -0.201, 17.062], [-13.264, -5.656, 17.032], [-2.581, -0.222, 17.041], [-7.945, -5.636, 17.013], [-13.27, -0.194, 17.06], [-5.448, -2.915, 17.037], [-5.461, 2.513, 17.054], [-10.807, 2.494, 17.061], [-5.441, -8.367, 17.011], [-10.792, -2.919, 17.038], [-8.464, -2.637, 16.972], [-8.47, 2.812, 16.974], [-3.113, -2.638, 16.968], [-8.481, -8.082, 16.964], [-13.835, -2.609, 16.984], [-10.263, -5.351, 16.963], [-10.279, 0.065, 16.978], [-4.902, -5.356, 16.968], [-4.9, 0.12, 16.981], [-15.582, -5.34, 16.982], [-6.526, -1.456, 18.584], [-11.887, -6.886, 18.6], [-1.177, -1.453, 18.586], [-6.539, -6.905, 18.554], [-11.902, -1.467, 18.618], [-6.84, -4.193, 18.585], [-6.836, 1.268, 18.608], [-12.207, 1.257, 18.615], [-6.836, -9.611, 18.576], [-12.197, -4.173, 18.567], [-10.593, -5.546, 18.758], [-10.599, -0.107, 18.785], [-5.295, -5.498, 18.736], [-5.258, -0.114, 18.771], [-10.605, 5.319, 18.763], [-8.141, -2.824, 18.767], [-8.132, 2.612, 18.771], [-2.79, -2.821, 18.776], [-8.073, -8.236, 18.73], [-13.439, -2.825, 18.754], [-9.563, -3.871, 19.169], [-9.563, 1.554, 19.146], [-4.234, -3.857, 19.152], [-4.208, 1.614, 19.257], [-14.9, -3.856, 19.246], [-9.167, -1.164, 19.17], [-9.18, 4.269, 19.227], [-3.806, -1.132, 19.155], [-9.156, -6.579, 19.166], [-3.82, -6.544, 19.236], [-14.768, -3.956, 21.838], [-17.972, -5.074, 22.099], [-18.633, -8.338, 22.284], [-14.053, -0.723, 21.584], [-20.556, -3.016, 21.56], [-21.164, -6.195, 22.294], [-21.865, -9.442, 22.182], [-17.279, -1.832, 22.118], [-22.95, -0.735, 22.139], [-23.678, -4.036, 22.156], [-24.406, -7.263, 22.21], [-19.746, 0.322, 22.12], [-15.407, -7.226, 21.985], [-26.902, -5.062, 22.269], [-22.264, 2.546, 22.062], [-13.442, -2.602, 24.892], [-16.662, -3.682, 24.965], [-17.351, -6.937, 25.041], [-18.089, -10.226, 25.086], [-19.169, -1.526, 25.012], [-19.863, -4.767, 25.076], [-20.566, -8.052, 25.175], [-15.941, -0.446, 25.018], [-21.671, 0.659, 25.044], [-22.368, -2.604, 24.954], [-23.074, -5.876, 25.129], [-18.441, 1.719, 25.07], [-24.863, -0.423, 25.058], [-25.56, -3.682, 25.11], [-26.295, -6.961, 25.087], [-12.14, -1.452, 28.237], [-15.35, -2.539, 28.237], [-16.063, -5.8, 28.237], [-16.777, -9.061, 28.237], [-17.847, -0.365, 28.237], [-18.56, -3.626, 28.237], [-19.274, -6.887, 28.237], [-19.987, -10.148, 28.237], [-20.344, 1.809, 28.237], [-21.057, -1.452, 28.237], [-21.77, -4.713, 28.237], [-22.484, -7.974, 28.237], [-23.554, 0.722, 28.237], [-24.267, -2.539, 28.237], [-24.981, -5.8, 28.237], [-14.755, -4.351, 31.097], [-17.966, -5.438, 31.097], [-18.679, -8.698, 31.097], [-14.042, -1.09, 31.097], [-20.463, -3.264, 31.097], [-21.176, -6.524, 31.097], [-21.889, -9.785, 31.097], [-17.252, -2.177, 31.097], [-22.96, -1.09, 31.097], [-23.673, -4.351, 31.097], [-24.386, -7.611, 31.097], [-19.749, -0.003, 31.097], [-15.469, -7.611, 31.097], [-26.883, -5.438, 31.097], [-22.246, 2.171, 31.097]]}, "structure_relaxed_by_DFT": {"cell_angstrom": [[-10.701, 5.435, 0.0], [-5.35, -10.869, 0.0], [0.0, 0.0, 36.597]], "elements": ["Ca", "Ca", "Ca", "Ca", "Ca", "Ca", "Ca", "Ca", "Ca", "Ca", "O", "O", "O", "O", "O", "O", "O", "O", "O", "O", "O", "O", "O", "O", "O", "O", "O", "O", "O", "O", "Ti", "Ti", "Ti", "Ti", "Ti", "Ti", "Ti", "Ti", "Ti", "Ti", "O", "O", "O", "O", "O", "O", "O", "O", "O", "O", "Ca", "Ca", "Ca", "Ca", "Ca", "Ca", "Ca", "Ca", "Ca", "Ca", "O", "O", "O", "O", "O", "O", "O", "O", "O", "O", "O", "O", "O", "O", "O", "O", "O", "O", "O", "O", "Ti", "Ti", "Ti", "Ti", "Ti", "Ti", "Ti", "Ti", "Ti", "Ti", "O", "O", "O", "O", "O", "O", "O", "O", "O", "O", "Ca", "Ca", "Ca", "Ca", "Ca", "Ca", "Ca", "Ca", "Ca", "Ca", "O", "O", "O", "O", "O", "O", "O", "O", "O", "O", "O", "O", "O", "O", "O", "O", "O", "O", "O", "O", "Ti", "Ti", "Ti", "Ti", "Ti", "Ti", "Ti", "Ti", "Ti", "Ti", "O", "O", "O", "O", "O", "O", "O", "O", "O", "O", "Ca", "Ca", "Ca", "Ca", "Ca", "Ca", "Ca", "Ca", "Ca", "Ca", "O", "O", "O", "O", "O", "O", "O", "O", "O", "O", "O", "O", "O", "O", "O", "O", "O", "O", "O", "O", "Ti", "Ti", "Ti", "Ti", "Ti", "Ti", "Ti", "Ti", "Ti", "Ti", "O", "O", "O", "O", "O", "O", "O", "O", "O", "O", "Pb", "Pb", "Pb", "Pb", "Pb", "Pb", "Pb", "Pb", "Pb", "Pb", "Pb", "Pb", "Pb", "Pb", "Pb", "Pb", "Pb", "Pb", "Pb", "Pb", "Pb", "Pb", "Pb", "Pb", "Pb", "Pb", "Pb", "Pb", "Pb", "Pb", "Pb", "Pb", "Pb", "Pb", "Pb", "Pb", "Pb", "Pb", "Pb", "Pb", "Pb", "Pb", "Pb", "Pb", "Pb", "Pb", "Pb", "Pb", "Pb", "Pb", "Pb", "Pb", "Pb", "Pb", "Pb", "Pb", "Pb", "Pb", "Pb", "Pb"], "positions_angstrom": [[-7.94, -5.166, 5.69], [-7.94, 0.269, 5.69], [-2.589, -5.166, 5.69], [-2.589, 0.269, 5.69], [-13.29, -5.166, 5.69], [-10.785, -2.448, 5.691], [-10.785, 2.986, 5.691], [-5.434, -2.448, 5.691], [-10.785, -7.883, 5.691], [-5.434, -7.883, 5.691], [-7.679, -2.85, 5.5], [-7.679, 2.584, 5.5], [-2.329, -2.85, 5.5], [-7.679, -8.285, 5.5], [-13.03, -2.85, 5.5], [-5.696, -0.133, 5.5], [-11.046, -5.568, 5.5], [-0.345, -0.133, 5.5], [-5.696, -5.568, 5.5], [-11.046, -0.133, 5.5], [-9.102, -1.104, 7.121], [-9.102, 4.331, 7.121], [-3.752, -1.104, 7.121], [-9.102, -6.538, 7.121], [-3.752, -6.538, 7.121], [-9.622, -3.821, 7.121], [-9.622, 1.613, 7.121], [-4.272, -3.821, 7.121], [-4.272, 1.613, 7.121], [-14.973, -3.821, 7.121], [-8.026, -2.663, 7.351], [-8.026, 2.772, 7.351], [-2.675, -2.663, 7.351], [-8.026, -8.098, 7.351], [-13.376, -2.663, 7.351], [-10.699, -5.38, 7.351], [-10.699, 0.054, 7.351], [-5.349, -5.38, 7.351], [-5.349, 0.054, 7.351], [-5.349, -10.815, 7.351], [-6.944, -4.351, 7.67], [-6.944, 1.084, 7.67], [-12.295, 1.084, 7.67], [-6.944, -9.786, 7.67], [-12.295, -4.351, 7.67], [-6.43, -1.634, 7.67], [-11.78, -7.069, 7.67], [-1.079, -1.634, 7.67], [-6.43, -7.069, 7.67], [-11.78, -1.634, 7.67], [-7.991, -0.229, 9.345], [-13.341, -5.664, 9.345], [-2.64, -0.229, 9.345], [-7.991, -5.664, 9.345], [-13.341, -0.229, 9.345], [-5.385, -2.947, 9.345], [-5.385, 2.488, 9.345], [-10.735, 2.488, 9.345], [-5.385, -8.381, 9.345], [-10.735, -2.947, 9.345], [-8.423, -2.621, 9.313], [-8.423, 2.814, 9.313], [-3.073, -2.621, 9.313], [-8.423, -8.056, 9.313], [-13.774, -2.621, 9.313], [-10.303, -5.338, 9.313], [-10.303, 0.097, 9.313], [-4.952, -5.338, 9.313], [-4.952, 0.097, 9.313], [-15.653, -5.338, 9.313], [-6.469, -1.578, 10.911], [-11.819, -7.013, 10.911], [-1.118, -1.578, 10.911], [-6.469, -7.013, 10.911], [-11.819, -1.578, 10.911], [-6.907, -4.296, 10.911], [-6.907, 1.139, 10.911], [-12.258, 1.139, 10.911], [-6.907, -9.73, 10.911], [-12.258, -4.296, 10.911], [-10.696, -5.45, 11.201], [-10.696, -0.016, 11.201], [-5.346, -5.45, 11.201], [-5.346, -0.016, 11.201], [-10.696, 5.419, 11.201], [-8.031, -2.733, 11.201], [-8.031, 2.702, 11.201], [-2.68, -2.733, 11.201], [-8.031, -8.168, 11.201], [-13.381, -2.733, 11.201], [-9.584, -3.856, 11.523], [-9.584, 1.579, 11.523], [-4.233, -3.856, 11.523], [-4.233, 1.579, 11.523], [-14.934, -3.856, 11.523], [-9.143, -1.139, 11.523], [-9.143, 4.296, 11.523], [-3.793, -1.139, 11.523], [-9.143, -6.573, 11.523], [-3.793, -6.573, 11.523], [-8.083, -5.201, 13.132], [-8.081, 0.23, 13.133], [-2.725, -5.2, 13.132], [-2.732, 0.226, 13.133], [-13.434, -5.204, 13.133], [-10.64, -2.484, 13.134], [-10.646, 2.946, 13.134], [-5.289, -2.482, 13.134], [-10.645, -7.922, 13.132], [-5.292, -7.924, 13.132], [-7.598, -2.826, 13.129], [-7.6, 2.607, 13.128], [-2.253, -2.823, 13.127], [-7.598, -8.265, 13.128], [-12.949, -2.829, 13.128], [-5.773, -0.108, 13.13], [-11.127, -5.544, 13.128], [-0.422, -0.108, 13.129], [-5.778, -5.548, 13.127], [-11.121, -0.111, 13.127], [-9.15, -1.172, 14.706], [-9.151, 4.264, 14.702], [-3.802, -1.168, 14.71], [-9.152, -6.606, 14.702], [-3.803, -6.607, 14.693], [-9.57, -3.89, 14.701], [-9.571, 1.546, 14.702], [-4.222, -3.891, 14.702], [-4.22, 1.548, 14.697], [-14.922, -3.887, 14.709], [-8.001, -2.669, 14.995], [-8.007, 2.762, 14.992], [-2.655, -2.673, 14.999], [-8.008, -8.108, 14.986], [-13.354, -2.668, 14.988], [-10.718, -5.385, 14.989], [-10.712, 0.047, 14.997], [-5.364, -5.39, 14.984], [-5.365, 0.051, 14.997], [-5.366, -10.826, 14.992], [-6.893, -4.309, 15.356], [-6.902, 1.127, 15.359], [-12.252, 1.126, 15.347], [-6.898, -9.744, 15.359], [-12.251, -4.305, 15.36], [-6.469, -1.588, 15.361], [-11.825, -7.025, 15.358], [-1.119, -1.591, 15.357], [-6.477, -7.027, 15.357], [-11.824, -1.592, 15.356], [-7.946, -0.204, 17.043], [-13.282, -5.649, 17.023], [-2.59, -0.22, 17.025], [-7.943, -5.637, 17.014], [-13.277, -0.188, 17.034], [-5.426, -2.92, 17.029], [-5.439, 2.516, 17.036], [-10.787, 2.503, 17.036], [-5.429, -8.362, 17.012], [-10.769, -2.91, 17.03], [-8.449, -2.646, 16.931], [-8.46, 2.802, 16.937], [-3.1, -2.642, 16.928], [-8.464, -8.08, 16.936], [-13.821, -2.61, 16.94], [-10.262, -5.358, 16.929], [-10.278, 0.083, 16.934], [-4.907, -5.373, 16.936], [-4.905, 0.114, 16.941], [-15.602, -5.351, 16.937], [-6.533, -1.459, 18.543], [-11.893, -6.89, 18.556], [-1.184, -1.459, 18.548], [-6.541, -6.902, 18.541], [-11.905, -1.461, 18.559], [-6.825, -4.189, 18.548], [-6.827, 1.264, 18.561], [-12.186, 1.26, 18.557], [-6.826, -9.614, 18.543], [-12.176, -4.174, 18.528], [-10.607, -5.537, 18.73], [-10.612, -0.094, 18.758], [-5.283, -5.506, 18.727], [-5.266, -0.106, 18.744], [-10.619, 5.328, 18.734], [-8.111, -2.819, 18.743], [-8.111, 2.618, 18.742], [-2.761, -2.818, 18.752], [-8.07, -8.235, 18.725], [-13.427, -2.814, 18.722], [-9.546, -3.881, 19.108], [-9.551, 1.559, 19.104], [-4.21, -3.872, 19.083], [-4.196, 1.588, 19.181], [-14.885, -3.872, 19.131], [-9.176, -1.166, 19.074], [-9.179, 4.271, 19.137], [-3.812, -1.146, 19.083], [-9.164, -6.586, 19.104], [-3.823, -6.576, 19.175], [-14.783, -4.195, 21.781], [-17.995, -5.344, 21.859], [-18.698, -8.574, 22.045], [-14.055, -0.925, 21.625], [-20.525, -3.222, 21.61], [-21.207, -6.439, 22.002], [-21.924, -9.694, 21.93], [-17.287, -2.083, 21.883], [-22.991, -0.982, 21.883], [-23.72, -4.254, 21.918], [-24.42, -7.484, 21.973], [-19.752, 0.102, 21.85], [-15.494, -7.506, 21.782], [-26.916, -5.314, 22.042], [-22.272, 2.295, 21.872], [-13.479, -2.766, 24.678], [-16.739, -3.838, 24.678], [-17.393, -7.091, 24.684], [-18.116, -10.39, 24.775], [-19.225, -1.682, 24.696], [-19.934, -4.894, 24.722], [-20.592, -8.211, 24.837], [-15.964, -0.617, 24.725], [-21.701, 0.49, 24.682], [-22.422, -2.744, 24.69], [-23.09, -6.032, 24.746], [-18.469, 1.571, 24.708], [-24.938, -0.564, 24.707], [-25.596, -3.845, 24.769], [-26.331, -7.118, 24.766], [-12.178, -1.249, 27.786], [-15.388, -2.336, 27.786], [-16.102, -5.596, 27.786], [-16.815, -8.857, 27.786], [-17.885, -0.162, 27.786], [-18.598, -3.422, 27.786], [-19.312, -6.683, 27.786], [-20.025, -9.944, 27.786], [-20.382, 2.012, 27.786], [-21.095, -1.249, 27.786], [-21.809, -4.51, 27.786], [-22.522, -7.77, 27.786], [-23.592, 0.925, 27.786], [-24.306, -2.336, 27.786], [-25.019, -5.596, 27.786], [-14.794, -4.147, 30.646], [-18.004, -5.234, 30.646], [-18.717, -8.495, 30.646], [-14.08, -0.886, 30.646], [-20.501, -3.06, 30.646], [-21.214, -6.321, 30.646], [-21.928, -9.582, 30.646], [-17.291, -1.973, 30.646], [-22.998, -0.886, 30.646], [-23.711, -4.147, 30.646], [-24.425, -7.408, 30.646], [-19.788, 0.201, 30.646], [-15.507, -7.408, 30.646], [-26.922, -5.234, 30.646], [-22.284, 2.374, 30.646]]}, "run_times": ["search of a film's placings with PET-MAD (260 atoms): 182 s on 16 vCPUs (AMD EPYC).", "r²SCAN+rVV10 relaxation of a slab (260 atoms): 651 s on 60 vCPUs (Intel Xeon).", "r²SCAN+rVV10 relaxation of a slab, 4 runs (60 to 200 atoms): 74 to 747 s each on 16 vCPUs (AMD EPYC, Intel Xeon).", "r²SCAN+rVV10 levels of a slab (260 atoms): 99 s on 60 vCPUs (Intel Xeon)."]}